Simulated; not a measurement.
{"formula": "C6H6CdN4O4", "space_group": "P-1", "property": "Seebeck coefficient against doping and temperature", "of": {"carriers": "holes"}, "method": {"name": "Boltzmann equation at a constant relaxation time, on r²SCAN's bands with spin–orbit coupling and without rVV10", "program": "The DFT code and BoltzTraP2 26.3.1", "known_error": "In our only tests with gaps over 1 eV in r²SCAN, on three oxides and TiCoSb, whose gaps reach 2.2 eV, it fell short of all 14 measured coefficients, typically by a third. Our checks add no k-points between the lines that a note describes, so a value can occasionally be off by several times what they show, above all where many bands cross near an edge, as in a supercell."}, "notes": ["Each mass is that of one parabolic band with as many holes and the same conductivity or Seebeck coefficient.", "The values without an axis are for grains of all orientations side by side. In so low a symmetry the axes are the conductivity's principal ones, which are found anew at each doping and temperature.", "While one sign of carrier conducts, the coefficient depends on how the relaxation time changes with energy, and not on its length. The second set of values has scattering in proportion to the density of states, which in doped crystals missed measurements by more, nearly always falling short, and sometimes had the wrong sign.", "The highest power factor is sought among the dopings of 10¹⁷ to 10²¹ per cm³ that give the coefficient the carriers' own sign, and leave the Fermi level within 0.5 eV of the gap.", "Doping only moves the Fermi level in the static crystal's bands, which is crude at 10²¹ per cm³. Phonon drag and polarons are left out, and whether the crystal can be so doped or so heated isn't calculated.", "The remaining notes are on the crystal's structure and ground state.", "r²SCAN makes azides too stable beside N₂. So an azide can seem stable though the real one would release energy by giving off N₂.", "The gap in r²SCAN+rVV10 is typically 20 to 30% too narrow, by our tests."], "caution": "Some of these results are doubtful; see the notes after them.", "structure": {"cell": {"a": 6.56, "b": 7.798, "c": 9.325, "alpha": 98.6, "beta": 99.16, "gamma": 106.94}, "sites": [["Cd", "1a", 0, 0, 0], ["Cd", "1c", 0, 0.5, 0], ["C", "2i", 0.1487, 0.3312, 0.2794], ["C", "2i", 0.1889, 0.2664, 0.5365], ["C", "2i", 0.2077, 0.3937, 0.4453], ["C", "2i", 0.2285, 0.3232, 0.6881], ["C", "2i", 0.2759, 0.5789, 0.512], ["C", "2i", 0.3111, 0.6313, 0.664], ["O", "2i", 0.0484, 0.1626, 0.2309], ["O", "2i", 0.2007, 0.4517, 0.2039], ["O", "2i", 0.3108, 0.5549, 0.8939], ["O", "2i", 0.3598, 0.1327, 0.988], ["N", "2i", 0.1185, 0.7968, 0.1213], ["N", "2i", 0.2917, 0.8626, 0.2057], ["N", "2i", 0.2828, 0.5035, 0.7492], ["N", "2i", 0.4596, 0.9285, 0.2864], ["H", "2i", 0.145, 0.1221, 0.4886], ["H", "2i", 0.2174, 0.234, 0.7665], ["H", "2i", 0.2997, 0.6833, 0.4459], ["H", "2i", 0.3589, 0.7719, 0.7231], ["H", "2i", 0.4022, 0.0816, 0.9007], ["H", "2i", 0.4697, 0.2549, 0.0296]], "relaxed_in": "r²SCAN+rVV10", "starting_structure": "a measured one from the Crystallography Open Database"}, "values": {"net_doping_per_cm3": [1e+18, 1e+19, 1e+20, 1e+21], "seebeck_coefficient_microvolt_per_K": {"300 K": [689, 491, 292, 88], "600 K": [730, 532, 333, 128], "900 K": [767, 568, 370, 171]}, "seebeck_coefficient_with_scattering_by_density_of_states_microvolt_per_K": {"300 K": [663, 464, 266, 68], "600 K": [716, 517, 318, 116], "900 K": [756, 558, 360, 163]}, "seebeck_coefficient_by_axis_microvolt_per_K": {"best conducting": {"300 K": [680, 481, 282, 73], "600 K": [718, 519, 320, 113], "900 K": [753, 554, 356, 156]}, "second": {"300 K": [700, 502, 303, 102], "600 K": [739, 540, 341, 136], "900 K": [775, 577, 379, 181]}, "third": {"300 K": [705, 507, 309, 112], "600 K": [754, 556, 358, 158], "900 K": [788, 589, 391, 191]}}, "conductivity_over_relaxation_time_1e18_per_ohm_m_s": {"300 K": [0.0041, 0.041, 0.4, 2.9], "600 K": [0.0021, 0.021, 0.21, 1.7], "900 K": [0.0014, 0.014, 0.14, 1.2]}, "conductivity_over_relaxation_time_by_axis_1e18_per_ohm_m_s": {"best conducting": {"300 K": [0.0069, 0.069, 0.66, 4.6], "600 K": [0.0033, 0.033, 0.32, 2.4], "900 K": [0.002, 0.02, 0.19, 1.6]}, "second": {"300 K": [0.0039, 0.039, 0.38, 3.0], "600 K": [0.0022, 0.022, 0.22, 1.8], "900 K": [0.0015, 0.015, 0.15, 1.3]}, "third": {"300 K": [0.0016, 0.016, 0.15, 1.2], "600 K": [0.00097, 0.0097, 0.095, 0.81], "900 K": [0.0007, 0.007, 0.069, 0.62]}}, "fermi_level_below_the_valence_band_top_eV": {"300 K": [-0.16, -0.1, -0.04, 0.03], "600 K": [-0.37, -0.26, -0.13, 0.0], "900 K": [-0.6, -0.42, -0.24, -0.05]}, "conductivity_mass_in_electron_masses": {"300 K": [6.8, 6.8, 7.0, 9.6], "600 K": [13, 13, 13, 17], "900 K": [20, 20, 21, 24]}, "seebeck_mass_in_electron_masses": {"300 K": [4.6, 4.6, 4.4, 3.1], "600 K": [3.1, 3.1, 3.1, 2.5], "900 K": [2.8, 2.8, 2.7, 2.5]}, "highest_power_factor_over_relaxation_time_1e10_W_per_m_K2_s": {"300 K": 4.3, "600 K": 3.5, "900 K": 3.5}, "doping_at_that_power_factor_per_cm3": {"300 K": 3e+20, "600 K": 4e+20, "900 K": 7e+20}, "seebeck_coefficient_at_that_power_factor_microvolt_per_K": {"300 K": 195, "600 K": 201, "900 K": 201}, "gap_of_these_bands_eV": 2.71}, "ground_state": {"method": "r²SCAN+rVV10", "program": "dft", "energy_above_hull_meV_per_atom": 327, "magnetic_order": "none"}, "notes_on_the_results": {"notes": ["The holes are so heavy that they may hop rather than move in bands, which the calculation assumes.", "The bands have a gap of 2.71 eV, against a gap of 2.72 eV without spin–orbit coupling.", "Within 0.3 eV of their top, the valence bands have maxima at a point near k = (−0.28, 0.15, 0.44) (2 valleys). Here k is in the reciprocal axes of the conventional cell. Valleys with a barrier of under 15 meV between them count as one. Where two bands cross, the interpolation can make the crossing look like a valley.", "The sums count the calculated bands' states within 1.2 eV of the band edges, with BoltzTraP2's limit on the Fermi function's argument (fd._FD_XMAX) set to 60. For the second set, our script finds the mean squared velocity at each energy in bins of 0.005 meV, on up to eight randomly shifted k-meshes.", "BoltzTraP2 interpolated the bands from 708 k-points that symmetry leaves distinct, and misses further points near the edges by about 1 meV. The crystal's lattice planes lie up to 9.0 Å apart, so each k-point near a band edge was put on a line of 16 across the zone, at right angles to those planes. As a check, the sums were repeated with lines of half as many, and with a Fourier series that is smoother from one line to the next, each time with other random shifts. That changes the given tables of Seebeck coefficients and conductivities by 1% or less, with a coefficient's size taken as at least 86 μV/K and at most 500.", "The remaining notes are on the crystal's structure and ground state.", "The crystal's relaxation moved far from the starting structure."]}, "run_times": {"this_property": ["r²SCAN single point, 2 runs (42 atoms): 11 s (24 k-points) and 20 s (96 k-points) on 16 vCPUs (AMD EPYC).", "r²SCAN single point with band energies, 3 runs (42 atoms, 24 k-points): from 12 s (bands at 30 k-points) to 23 s (bands at 118 k-points) on 16 vCPUs (AMD EPYC), summing to 52 s.", "r²SCAN+SOC single point with band energies, 2 runs (42 atoms, 24 k-points): 48 s (bands at 50 k-points) and 65 s (bands at 67 k-points) on 16 vCPUs (Intel Xeon).", "r²SCAN+SOC single point with band energies, 3 runs (42 atoms, 24 k-points): from 2.4 min (bands at 213 k-points) to 5.4 min (bands at 212 k-points) on 16 vCPUs (Intel Xeon), summing to 12 min.", "BoltzTraP2, band interpolation and Boltzmann transport, 3 runs (42 atoms, 12 bands): from 8 s (356 irreducible k-points) to 13 s (708 irreducible k-points) on 4 vCPUs (AMD EPYC), summing to 32 s.", "BoltzTraP2, band interpolation and search for valleys (42 atoms, 12 bands, 77 irreducible k-points): 1 s on 4 vCPUs (Intel Xeon).", "Together these used 4.2 vCPU-hours."]}}